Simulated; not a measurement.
{"formula": "ZrSiS", "space_group": "P4/nmm", "property": "relaxed structure and ground state", "method": {"name": "B3LYP", "program": "dft", "in_general": "The crystal is relaxed with density functional theory in a plane-wave PAW code, using B3LYP, a hybrid functional that was fitted to molecules, with a fifth of exact exchange, with spin. DFT starts from a learned potential's guess (PET-MAD or PET-OMat) where that lies near the starting structure, and from the starting structure too where the guess goes far. A few collinear magnetic orders are tried wherever a moment survives, and the relaxation keeps the starting symmetry unless such an order lowers it. All this is at 0 K, for perfectly ordered crystals, without zero-point energy, spin–orbit coupling, a Hubbard U or long-range dispersion forces. Here r²SCAN relaxes each crystal first and searches its magnetic orders. B3LYP then relaxes it again on a coarser k-mesh, and its energy is corrected to the usual mesh by the change that r²SCAN shows between the two. In HSE06, where we tested it, that leaves an error of about 2 meV per atom in an insulator, and up to 20 in a metal. Where both functionals give a crystal no moments and a gap of over 0.15 eV, and r²SCAN shows that the coarser mesh displaces its structure, that is corrected in the same way."}, "values": {"volume_Å3_per_atom": 17.58, "density_g_per_cm3": 4.77, "formation_energy_eV_per_atom": -1.206, "band_gap_eV": 0.0, "magnetic_order": "none"}, "structure": {"origin_choice": 2, "cell": {"a": 3.593, "c": 8.169}, "sites": [["Zr", "2c", 0.25, 0.25, 0.2679], ["Si", "2a", 0.75, 0.25, 0], ["S", "2c", 0.25, 0.25, 0.6235]], "relaxed_in": "B3LYP", "starting_structure": "a measured one from the Crystallography Open Database", "before_relaxation": {"space_group": "P4/nmm", "origin_choice": 2, "cell": {"a": 3.55, "c": 8.07}, "sites": [["Zr", "2c", 0.25, 0.25, 0.271], ["Si", "2a", 0.75, 0.25, 0], ["S", "2c", 0.25, 0.25, 0.622]]}}, "measured": ["Measured at an unlisted temperature: a = 3.550 Å and c = 8.070 Å (Onken et al., Zeitschrift für anorganische und allgemeine Chemie 333, 267, 1964; COD 1538429). The relaxed volume is 3.7% larger. In the measured cell, the relaxed fractional coordinates put every atom within 0.03 Å of its measured place."], "notes_on_the_results": {"notes": ["Relaxed ZrSiS: space group P4/nmm, 6 atoms in the primitive cell, 17.58 Å³ per atom, 4.77 g/cm³", "Neighbours: Zr has 5 S (4 at 2.69 and 1 at 2.90 Å), 4 Si at 2.83 Å and 4 Zr at 3.59 Å. Si has 4 Si at 2.54 Å and 4 Zr at 2.83 Å. S has 5 Zr (4 at 2.69 and 1 at 2.90 Å) [SZr₅ square pyramid].", "Formation energy: −1.206 eV per atom, from hcp Zr (space group P6_3/mmc), Si (space group Fd-3m) and orthorhombic S₈ (space group Fddd).", "Magnetism: no moments. No lower state with moments came from a search in r²SCAN.", "B3LYP began from r²SCAN's result, and ran on a coarser k-mesh. r²SCAN makes this crystal a metal, unlike B3LYP, so it can't correct the energy for that mesh, which may leave it off by up to about 20 meV per atom.", "r²SCAN had relaxed the crystal to 17.10 Å³ per atom.", "Band gap (B3LYP): none, as the valence and conduction bands overlap, by at least 0.36 eV."]}, "run_times": {"this_calculation": ["r²SCAN single point, 7 runs (6 atoms): from 2 s (294 k-points, light settings) to 18 s (800 k-points) on 4 vCPUs (Intel Xeon), summing to 58 s.", "r²SCAN relaxation (6 atoms, 384 k-points, 6 steps): 32 s on 4 vCPUs (Intel Xeon).", "B3LYP relaxation (6 atoms, 147 k-points, 6 steps): 78 s on 16 vCPUs (AMD EPYC).", "r²SCAN single point with band energies, 3 runs (6 atoms, 432 k-points): from 10 s (bands at 52 k-points) to 13 s (bands at 205 k-points) on 4 vCPUs (Intel Xeon), summing to 33 s.", "r²SCAN single point with band energies (6 atoms, 432 k-points, bands at 615 k-points): 7 s on 16 vCPUs (AMD EPYC).", "B3LYP single point (6 atoms, 128 k-points): 27 s on 16 vCPUs (Intel Xeon).", "B3LYP single point with band energies (6 atoms, 128 k-points, bands at 11 k-points): 60 s on 16 vCPUs (AMD EPYC).", "Together these used 54 vCPU-minutes."]}}